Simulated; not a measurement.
{"fragment": "Pt(CH3)(CO)", "formula": "PtC2H3O", "face": "Pt(111)", "about": "Part of a network of reactions for the thermal atomic layer deposition of Pt on itself. The slab was cut from the crystal at rev-vdW-DF2's lattice (a = 3.954 Å), and is 6.8 Å thick, with its lowest 50% of atoms held. In rev-vdW-DF2's tests of this slab with Cl, CO and an adatom, a finer k-mesh than the energies' moved an energy of adsorption by up to 0.02 eV (1.5%), a wider cell (where the site was the same) by 0.03 eV (1.7%), and more held layers by 0.04 eV (2.7%), where the percentages are of those energies' mean size.", "method": "Plane-wave PAW DFT. rev-vdW-DF2 made the structures and vibrations, from starts that learned potentials proposed, and r²SCAN+rVV10, optB88-vdW and RPBE are single points on those structures. optB88-vdW is close kin to rev-vdW-DF2, so their agreement shows little, and RPBE has no dispersion, so it binds large fragments too weakly. A star marks what is adsorbed. Each fragment is alone in its cell on a clean face, where a film that grows is crowded and rough. Energies are electronic, with no zero-point energy unless they say so. The slab is Pt76, with its lowest 38 atoms held, in a cell of 1.29 nm² by 25 Å, with a dipole correction. Its k-mesh is 2×2 shifted for structures and 3×3 shifted for energies, which are extrapolated from a Gaussian smearing of 0.2 eV. Each energy had a search for lower electronic states. rev-vdW-DF2's also tested for a magnet, and the other methods have spin only where it found one. Free molecules and solids were relaxed in rev-vdW-DF2 too, in cells and meshes of their own, and each method has one cutoff for them and the slab. Atoms count as bonded within 1.22 times the sum of their covalent radii plus 0.1 Å, and hollows of different stacking aren't told apart. Wavenumbers are with the slab held still, so by the reduced mass the stretch of a bond to one of its atoms is too low, by up to about half where that atom is much the lighter.", "search": "The learned potential PET-MAD relaxed 112 starts, which were made by docking it at random sites. It then tried 64 changes to the lowest. Another learned potential relaxed 144 more starts. DFT relaxed 4 of the proposed structures.", "known_errors": ["Against 9 binding energies of H, O and small molecules on Ru, Rh and Ir, derived from measurements, the mean absolute error was 0.33 eV (29% of the mean size) in rev-vdW-DF2, 0.49 (43%) in r²SCAN+rVV10, 0.33 (29%) in optB88-vdW and 0.29 (25%) in RPBE. In rev-vdW-DF2, all of them were too strong. RPBE's error is mostly that of NH₃ and two alkanes, which it binds too weakly or not at all. In rev-vdW-DF2, 7 differences between them of over 0.2 eV (0.61 on average) were 25% off, and 100% had the right sign. So rev-vdW-DF2 missed our pass mark (0.2 eV and 25%, with differences under 50% off and 85% right in sign). Trends between faces are barely tested. No measured case had a halogen, a precursor or a large ligand, or was on Mo or a compound.", "In all 26 whole reactions that were checked against tabulated enthalpies (of metal halides, carbonyls and RuO₄), all four methods put the way from the gaseous precursor to the film too far uphill, by a mean 1.6 to 1.9 eV a molecule (47% to 57% of the mean size). Their spread doesn't show this error, and how it's shared among the steps is unknown.", "A random 75 early fragments were searched again, about three times as hard and from another seed. In rev-vdW-DF2 that found a state over 0.1 eV lower (3% of a mean formation energy) in 6 of them, by at most 0.8 eV. The larger ones among them had had about 50 to 65 starts on PET-MAD, where later ones have 112."], "first_starts_that_became_something_else_on_PET-MAD": {"Pt(CH3)* + CO*": 4, "Pt(CO)* + CH3*": 3}, "formation_energy_eV": {"reaction": "Pt(solid) + 2 CH4(g) + H2O(g) → Pt(CH3)(CO)* + 3.5 H2(g)", "rev-vdW-DF2": 1.95, "r²SCAN+rVV10": 2.0, "optB88-vdW": 1.86, "RPBE": 2.56, "range": "0.70 eV, 33% of their mean size (0.14 eV without RPBE)", "signs": "agree"}, "in_rev-vdW-DF2": {"bonded": "Pt to 3 Pt; C to 1 Pt", "bonds_to_the_slab_Å": {"Pt1–Pt(s)": [2.61, 2.61, 2.81], "C6–Pt(s)": [1.97]}, "own_bonds_Å": {"Pt1–C2": 2.03, "C2–H3": 1.1, "C2–H4": 1.1, "C2–H5": 1.1, "Pt1–C6": 2.0, "C6–O7": 1.18}, "bader_charge_e": 0.01, "bader_charges_e": {"Pt1": 0.19, "C2": -0.17, "H3": 0.04, "H4": 0.04, "H5": 0.04, "C6": 0.92, "O7": -1.05}, "work_function_eV": {"clean": 5.95, "with_it": 5.63}, "d_band_centre_of_the_bonded_atoms_when_clean_eV": -2.18, "largest_move_of_a_slab_atom_Å": 0.17, "wavenumbers_cm-1": "49 51 63 90 97 104 132 225 413 428 475 542 665 686 1143 1351 1369 1839 2914 3004 3018", "poses_and_their_eV_above_it_on_the_structures_mesh": [["Pt to 3 Pt; C to 1 Pt", 0.0], ["Pt to 3 Pt", 0.05]], "structure_Å": "Pt1 0.00 0.00 2.05; C2 0.57 1.33 3.48; H3 -0.33 1.59 4.06; H4 1.33 0.83 4.10; H5 0.99 2.23 3.01; C6 -0.80 -1.84 2.12; O7 -1.08 -2.48 3.06; Pt(s) -0.81 -1.89 0.15; Pt(s) 1.60 -0.15 -0.01; Pt(s) -1.20 1.06 -0.01"}, "run_times": ["a search for a fragment's poses with the learned potential PET-MAD (83 atoms): 611 s on 16 vCPUs (AMD EPYC).", "relaxations with a learned potential, and not DFT (83 atoms): 24 s on one shared H100.", "rev-vdW-DF2 relaxation of a slab, 5 runs (76 to 83 atoms): 85 to 1,286 s each on 16 vCPUs (AMD EPYC, Intel Xeon).", "rev-vdW-DF2 single point on a slab, with a search for lower electronic states, 4 runs (76 to 83 atoms): 26 to 980 s each on 16 vCPUs (AMD EPYC, Intel Xeon).", "r²SCAN+rVV10 single point on a slab, with a search for lower electronic states, 2 runs (76 to 83 atoms): 201 to 298 s each on 16 vCPUs (AMD EPYC).", "optB88-vdW single point on a slab, with a search for lower electronic states, 2 runs (76 to 83 atoms): 106 to 134 s each on 16 vCPUs (AMD EPYC).", "RPBE single point on a slab, with a search for lower electronic states, 2 runs (76 to 83 atoms): 78 to 88 s each on 16 vCPUs (AMD EPYC, Intel Xeon).", "rev-vdW-DF2 force constants of an adsorbate by finite differences in the DFT code, 2 runs (83 atoms): 451 to 702 s each on 16 vCPUs (AMD EPYC)."]}